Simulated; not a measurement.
{"formula": "C36H36N2Si2", "space_group": "P-1", "property": "relaxed structure and formation energy", "method": {"name": "r²SCAN+rVV10", "program": "dft", "known_error": "On molecular and organic crystals with hydrogen in our tests, none with a Hubbard U, it put 14 formation energies 0.1 eV per atom below their measured enthalpies, and made volumes 5% too small, on average. Its competing phases and elements may have used any of our builds. Put on one zero, their energies agreed within 0.13 meV per atom in nine of ten, but about one magnetic run in fifty ended in another state."}, "notes": ["The hull is built from a list of measured and predicted phases of these elements, in the same method. Most of those were relaxed by a learned potential and then loosely by DFT, which in a few left the potential's cell as it was.", "The formation energy leaves out zero-point energy, which matters with so much hydrogen, and in our tests those of compounds rich in N–H bonds lay 0.06 to 0.19 eV per atom below their measured enthalpies.", "The cohesive energy is relative to free atoms, and not to free molecules.", "An organic compound can lie far above the hull and still keep, since its bonds change only over high barriers.", "The groups are judged by their atoms' distances, and leave out bonds to metals.", "A label such as H1 counts that element's sites, in the structure's order.", "Our list of phases has no other structure of this formula, so none was compared."], "caution": "Some of these results are doubtful; see the notes after them.", "structure": {"cell": {"a": 5.808, "b": 7.767, "c": 17.565, "alpha": 99.81, "beta": 95, "gamma": 105.02}, "sites": [["N", "2i", 0.1348, 0.1195, 0.3629], ["H", "2i", 0.0626, 1.0052, 0.909], ["H", "2i", 0.0942, 0.4174, 0.1636], ["H", "2i", 0.1537, 0.1974, 0.9861], ["H", "2i", 0.1937, 0.7181, 0.5907], ["H", "2i", 0.1211, 0.602, 0.0659], ["H", "2i", 0.2202, 0.7182, -0.0082], ["H", "2i", 0.2905, 0.0986, 0.3474], ["H", "2i", 0.2654, 0.223, 0.2342], ["H", "2i", 0.2014, 0.6111, 0.4287], ["H", "2i", 0.2832, 0.0158, 0.9868], ["H", "2i", 0.2884, 0.0748, 0.6917], ["H", "2i", 0.3091, 0.7252, 0.3092], ["H", "2i", 0.3663, 0.5208, 0.6614], ["H", "2i", 0.2932, 0.9142, 0.1976], ["H", "2i", 0.3127, 0.525, 0.0036], ["H", "2i", 0.3803, 0.0597, 0.1317], ["H", "2i", 0.4105, 0.9353, 0.7883], ["H", "2i", 0.4996, 0.6982, 0.547], ["Si", "2i", 0.4595, 0.2041, 0.8952], ["C", "2i", 0.0278, 0.386, 0.2168], ["C", "2i", 0.0413, 0.2334, 0.3255], ["C", "2i", 0.0639, 0.0627, 0.4315], ["C", "2i", 0.1358, 0.6907, 0.6454], ["C", "2i", 0.1243, 0.2765, 0.2564], ["C", "2i", 0.1542, 0.5412, 0.7554], ["C", "2i", 0.1663, 0.0549, 0.5698], ["C", "2i", 0.2312, 0.58, 0.6849], ["C", "2i", 0.2171, 0.0961, 0.9492], ["C", "2i", 0.2297, 0.1193, 0.5003], ["C", "2i", 0.2549, 0.4327, 0.7978], ["C", "2i", 0.275, 0.6459, 0.0353], ["C", "2i", 0.3401, 0.3404, 0.8356], ["C", "2i", 0.3385, 0.1159, 0.6383], ["C", "2i", 0.3766, 0.7052, 0.4301], ["C", "2i", 0.4429, 0.9751, 0.1681], ["C", "2i", 0.4377, 0.7711, 0.3621], ["C", "2i", 0.4593, 0.2441, 0.5038]], "relaxed_in": "r²SCAN+rVV10", "before_relaxation": {"source": "a measured one from the Crystallography Open Database", "space_group": "P-1", "cell": {"a": 5.869, "b": 7.691, "c": 18.82, "alpha": 95.74, "beta": 96.48, "gamma": 106.4}, "sites": [["N", "2i", 0.1305, 0.0946, 0.367], ["H", "2i", 0.0902, 0.9993, 0.9031], ["H", "2i", 0.0956, 0.3935, 0.1808], ["H", "2i", 0.1664, 0.1612, 0.9669], ["H", "2i", 0.167, 0.7216, 0.6021], ["H", "2i", 0.1732, 0.5672, 0.0751], ["H", "2i", 0.2184, 0.7071, 0.0193], ["H", "2i", 0.2307, 0.0465, 0.3491], ["H", "2i", 0.2325, 0.2023, 0.2466], ["H", "2i", 0.237, 0.62, 0.44], ["H", "2i", 0.2909, 0.0057, 0.9666], ["H", "2i", 0.2977, 0.1156, 0.6721], ["H", "2i", 0.308, 0.721, 0.327], ["H", "2i", 0.3129, 0.5352, 0.6694], ["H", "2i", 0.3197, 0.8763, 0.1985], ["H", "2i", 0.3458, 0.5533, 0.0184], ["H", "2i", 0.3648, 0.0193, 0.1439], ["H", "2i", 0.4307, 0.9741, 0.7937], ["H", "2i", 0.4919, 0.7201, 0.5475], ["Si", "2i", 0.4537, 0.21, 0.8873], ["C", "2i", 0.0375, 0.3682, 0.2237], ["C", "2i", 0.045, 0.2142, 0.3285], ["C", "2i", 0.0626, 0.048, 0.4334], ["C", "2i", 0.117, 0.7016, 0.6466], ["C", "2i", 0.1208, 0.2545, 0.2636], ["C", "2i", 0.1345, 0.5524, 0.7535], ["C", "2i", 0.1656, 0.0698, 0.5634], ["C", "2i", 0.2036, 0.5891, 0.6871], ["C", "2i", 0.2224, 0.0781, 0.937], ["C", "2i", 0.2285, 0.1193, 0.4949], ["C", "2i", 0.2307, 0.4398, 0.7963], ["C", "2i", 0.2901, 0.6359, 0.0487], ["C", "2i", 0.318, 0.3444, 0.8324], ["C", "2i", 0.3385, 0.1446, 0.6275], ["C", "2i", 0.3822, 0.6938, 0.4432], ["C", "2i", 0.4368, 0.9469, 0.1726], ["C", "2i", 0.4398, 0.7432, 0.3762], ["C", "2i", 0.4625, 0.2427, 0.4956]]}}, "values": {"formation_energy_eV_per_atom": -0.01, "energy_above_hull_meV_per_atom": 209, "cohesive_energy_eV_per_atom": 5.02, "band_gap_eV": 1.64, "gap_is_direct": false, "least_direct_gap_eV": 1.65, "density_g_per_cm3": 1.23, "volume_Å3_per_atom": 9.83, "magnetic_order": "none", "covalent_groups_of_non_metals_per_formula_unit": {"C36H36N2Si2": 1}, "dimensions_of_bonding": 0, "is_polar": false, "nearest_neighbours_Å": {"N–H": 1.01, "H–C": 1.08, "C–C": 1.22, "N–C": 1.38, "Si–C": 1.83}, "neighbours": {"N": "1 H at 1.01 Å and 2 C at 1.38 and 1.41 Å (C–N–C 125°)", "H1, H2, H3, H4, H5, H6, H8, H9, H10, H11, H12, H13, H14, H15, H16, H17 and H18": "1 C at 1.08 to 1.09 Å", "H7": "1 N at 1.01 Å", "Si": "4 C (1 at 1.83, 1 at 1.86 and 2 at 1.87 Å) [SiC₄ tetrahedron]", "C1, C4, C5, C8, C14, C15, C17 and C18": "1 H at 1.08 Å and 2 C at 1.37 to 1.42 Å (C–C–C 120 to 121°)", "C2 and C3": "1 N at 1.38 to 1.41 Å and 2 C at 1.40 to 1.41 Å", "C6, C7 and C10": "3 C at 1.41 to 1.44 Å", "C9, C12 and C16": "3 H at 1.09 Å and 1 Si at 1.86 to 1.87 Å", "C11": "2 C at 1.22 and 1.41 Å (179° apart)", "C13": "1 C at 1.22 Å and 1 Si at 1.83 Å (C–C–Si 178°)"}, "lowest_mixture_of_other_formulas": [{"formula": "CH4", "space_group": "I-43m", "share_of_atoms": 0.592, "formation_energy_eV_per_atom": -0.258, "structure_is_from": "the Materials Project"}, {"formula": "C", "share_of_atoms": 0.349}, {"formula": "Si3N4", "space_group": "P6_3/m", "share_of_atoms": 0.046, "formation_energy_eV_per_atom": -1.343, "structure_is_from": "the Materials Project"}, {"formula": "SiC", "space_group": "P6_3mc", "share_of_atoms": 0.013, "formation_energy_eV_per_atom": -0.324, "structure_is_from": "the Materials Project"}], "energy_above_that_mixture_meV_per_atom": 209}, "measured": ["Measured at an unlisted temperature: a = 5.869 Å, b = 7.691 Å, c = 18.820 Å, α = 95.74°, β = 96.48° and γ = 106.40° (Chem.Commun., 2012; COD 7108617). The relaxed volume is 6.9% smaller. In the measured cell, the relaxed fractional coordinates put the farthest atom 0.53 Å from its measured place."], "notes_on_the_results": {"notes": ["DFT reaches this structure both by itself and after a learned potential has taken the relaxation's first steps. No distortion of lower symmetry was looked for, except any that an order of spins or orbitals brings, so the crystal may be unstable against one.", "Its volume ends 7% smaller and its cell's c ends 7% shorter than in the measured structure from which it began. The calculation leaves out thermal and zero-point expansion.", "The strongest bonds, judged by their lengths, form separate H₃₆Si₂C₃₆N₂ groups, and the shortest contact between those is H–H at 2.03 Å. Between atoms other than H it is C–C at 3.39 Å.", "The formation energy is relative to N₂ molecules, H₂ molecules, diamond Si and graphite.", "No moments survive from a start with parallel spins.", "The band gap is indirect, from the zone-boundary point k = (0, 0.5, 0) to the zone-boundary point k = (0.5, 0, 0). The least direct gap lies at the zone-boundary point k = (0.5, −0.5, 0). Here k is in the reciprocal axes of the conventional cell.", "In our tests on crystals of molecules, so narrow a gap in r²SCAN+rVV10 was typically 25 to 40% narrower than HSE06's, which may itself be too narrow."]}, "run_times": {"relaxation_and_ground_state": ["The learned potential PET-MAD, first guess at the structure, which DFT may not use (76 atoms): 40 s on 4 vCPUs (Intel Xeon).", "r²SCAN+rVV10 single point, 2 runs (76 atoms, 16 k-points, spin-polarised): 17 to 18 s each on 16 vCPUs (AMD EPYC).", "r²SCAN+rVV10 relaxation, 5 runs (76 atoms): from 10 s (12 k-points, 2 steps) to 73 s (12 k-points, 15 steps) on 16 vCPUs, summing to 2.9 min.", "r²SCAN+rVV10 single point with band energies, 2 runs (76 atoms, 16 k-points): 25 s (bands at 58 k-points) and 31 s (bands at 52 k-points) on 16 vCPUs (AMD EPYC).", "Together these used 73 vCPU-minutes."]}}